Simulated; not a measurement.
{"formula": "BiMnSe3", "space_group": "P2_1/m", "property": "magnetic ground state among collinear orders", "method": {"name": "r²SCAN+rVV10", "program": "dft", "known_error": "On metals of V to Ni other than oxides and halides in our tests, it told rightly whether a magnet has a net moment or is an antiferromagnet in 82 of 96, made strong magnets' net moments 14% too large on average, and gave moments to 13 of 22 that have no magnetic order. Its competing phases and elements may have used any of our builds. Put on one zero, their energies agreed within 0.13 meV per atom in nine of ten, but about one magnetic run in fifty ended in another state."}, "notes": ["The moments are spins alone, and a site's is that within a sphere whose radius is about 0.4 of its atom's shortest bond.", "A label such as Se1 counts that element's sites, in the structure's order.", "The values with spin–orbit coupling rest on a further run, with no atom moved and the spins started along c. All the others leave it out.", "The polarisation is averaged over about 0.1 eV.", "Without a U, r²SCAN+rVV10 can turn an insulating sulfide or selenide with moments into a metal, as r²SCAN did GaV₄S₈ in our tests, though most such metals had no gap in HSE06 either.", "r²SCAN+rVV10 can give a metal moments that are too large, or that the real one lacks, and can choose the wrong order."], "caution": "Some of these results are doubtful; see the notes after them.", "structure": {"cell": {"a": 6.379, "b": 3.922, "c": 10.142, "beta": 95.36}, "sites": [["Bi", "2e", 0.1635, 0.25, 0.1473], ["Mn", "2e", 0.2679, 0.25, 0.5122], ["Se", "2e", 0.553, 0.25, 0.356], ["Se", "2e", 0.7396, 0.25, 0.0385], ["Se", "2e", 0.9379, 0.25, 0.6337]], "relaxed_in": "r²SCAN+rVV10", "starting_structure": "a calculated one from the Alexandria database"}, "values": {"magnetic_order": "ferromagnetic", "kind_of_order_is_decided_in_this_method": true, "net_moment_μB_per_formula_unit": 4.0, "magnetisation_T": 0.37, "site_moments_μB": {"Mn": 3.93, "Se1": -0.13, "Se3": -0.08}, "spin_polarisation_at_fermi_level_percent": 100, "whole_band_gap_of_the_insulating_spin_eV": 0.97, "with_spin_orbit": {"sizes_of_spin_moments_μB": {"Mn": 3.92}, "net_spin_moment_μB_per_formula_unit": 3.98}, "without_it_on_the_same_k_points": {"sizes_of_spin_moments_μB": {"Mn": 3.93}, "net_spin_moment_μB_per_formula_unit": 4.0}, "list_of_orders": [{"order": "parallel spins", "energy_meV_per_magnetic_atom": 0}, {"order": "spins opposed in none of the Mn–Mn pairs at 3.58 Å, none at 3.92 Å and half at 10.14 Å", "energy_meV_per_magnetic_atom": 6.0}, {"order": "spins opposed in none of the Mn–Mn pairs at 3.58 Å, none at 3.92 Å and all at 10.14 Å", "energy_meV_per_magnetic_atom": 12.5}, {"order": "spins opposed in all of the Mn–Mn pairs at 3.58 Å, half at 3.92 Å and none at 10.14 Å", "energy_meV_per_magnetic_atom": 30}]}, "ground_state": {"method": "r²SCAN+rVV10", "program": "dft", "energy_above_hull_meV_per_atom": 62}, "notes_on_the_results": {"notes": ["By their coarse meshes of k-points, the list's energies can be several meV off.", "This is the lowest state found from 13 collinear starts. The list's distances and energies, per Mn, are from rougher runs with fewer k-points, on the structure relaxed from parallel spins. With the full k-points, and relaxed only where that promised a gain, the best other state of short period (spins opposed in none of the pairs at 3.58 Å, none at 3.92 Å and all at 10.14 Å) lies 11.8 meV per Mn higher. An order that turns over less often, as with two layers up and two down, or unevenly, as with one spin in four, lies closer to parallel spins, at +5.7 meV per Mn with the full k-points, but isn't counted as the best other state. The list leaves out further states, from +32 up.", "It is a half-metal, with its gap in the minority spin."]}}